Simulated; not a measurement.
{"formula": "ScZr6In", "space_group": "P4/mmm", "property": "Bader charges", "method": {"name": "r²SCAN, with Bader's analysis of the density", "program": "our DFT code", "known_error": "In our tests on over 100 crystals, our DFT code's and VASP's mean charges of an element differed by 0.01 e in the median, and by about 0.3 e at most, in perchlorates, where our DFT code's match a calculation with all the electrons."}, "notes": ["Sites are numbered by element in the order of the structure's list, and are given only where an element's atoms differ by 0.05 e or more.", "A Bader charge is not an oxidation state: in a salt it's usually smaller, and in an alloy it also counts how the atoms share the space.", "Our own script averages the atoms' charges, and gives any maximum of the density on a bond between two like atoms of a non-metal or metalloid to those atoms.", "Electrons between the atoms, as in an electride, count as an atom's unless the density has a maximum there."], "values": {"mean_charges_e": {"Sc": 1.18, "Zr": 0.05, "In": -1.47}, "charges_of_unlike_sites_e": {"Zr1": -0.16, "Zr2": 0.37, "Zr3": 0.02}, "mean_basin_volumes_Å3": {"Sc": 13.4, "Zr": 23.5, "In": 29.1}}, "structure": {"cell": {"a": 4.496, "c": 9.094}, "sites": [["Sc", "1a", 0, 0, 0], ["Zr", "1c", 0.5, 0.5, 0], ["Zr", "1d", 0.5, 0.5, 0.5], ["Zr", "4i", 0, 0.5, 0.2519], ["In", "1b", 0, 0, 0.5]], "relaxed_in": "r²SCAN", "starting_structure": "a calculated one from the Alexandria database"}, "ground_state": {"method": "r²SCAN", "program": "our DFT code", "energy_above_hull_meV_per_atom": 56, "magnetic_order": "none"}, "run_times": {"this_property": ["Our DFT code, r²SCAN single point with Bader charges (8 atoms, 486 k-points): 29 s on 4 vCPUs (AMD EPYC)."]}}